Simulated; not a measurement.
{"material": "amorphous Zn₀.₉Ti₀.₁O₁.₁ on monolayer MoS₂", "family": "amorphous insulators on monolayer channels", "design": {"channel": "MoS2", "host": "Zn", "guest": "Ti", "share": 0.1, "nitrogen": 0}, "what": "one cell of amorphous Zn₀.₉Ti₀.₁O₁.₁", "formula": "Ti6Zn58O70", "method": "Quenched from the melt with the learned potential PET-MAD, which also gave the vibrations, and relaxed with its cell in r²SCAN (our DFT code). The gap with vibrations is from one snapshot, so its difference from the gap at rest is noisy. A gap is at Γ. It passes over one filled level for every 20 anions, and up to as many empty ones that are spread over fewer than ten atoms. The optical permittivity is from r²SCAN in VASP.", "check_against_measurements": {"summary": "This method failed its check, against 20 barriers for holes by photoemission on MoS₂ and WS₂ of one or more layers. A change of insulator was 1.31 eV off (root mean square), where 0.5 was allowed and predicting no change gives 1.28. The values were 1.0 eV off, and the worst, one each of TiO₂ and ZnO, 2.5 eV. Three changes of channel on silica were 0.95 eV off, against 0.57. Six conduction edges by internal photoemission were from 0.4 eV too low to 1.4 eV too high. These figures are from before hydrogen was tethered to the anions in the melt. The channel's gap, which the barrier for electrons subtracts, is unchecked, as are the density, the permittivity and the bonds.", "properties": {}}, "caveats": ["By our own rule, a cell is partly crystallised if its cations' strongest Bragg peak is over half a perfect crystal's. Glassy ones have 0.15 to 0.4 of it, and some lie between.", "The hybrid's gaps of these glasses can miss those of real films by about 2 eV either way. Silica's is 9.9 eV against a measured 8.9 (Afanas'ev and Stesmans, 2000)."], "quench_ps": 15.3, "partly_crystallised": false, "density_g_cm3": 4.945, "optical_permittivity_zz": 4.086, "gap_ev": {"r2scan": 1.712, "hse06": 2.925, "dielectric_dependent_pbe0": 3.603, "dielectric_dependent_pbe0_with_vibrations": 3.448}, "cations": {"Ti": {"anions_around": 4.667, "median_bond_angstrom": 1.857}, "Zn": {"anions_around": 3.862, "median_bond_angstrom": 1.973}}, "largest_force_left_ev_angstrom": 0.051, "structure_from_learned_potential": {"lattice_angstrom": [[12.069, 0.0, 0.0], [0.0, 12.069, 0.0], [0.0, 0.0, 12.069]], "sites_fractional": [["Zn", 0.7295, 0.185, 0.7344], ["O", 0.4261, 0.1523, 0.1726], ["Zn", 0.1348, 0.2299, 0.9133], ["Zn", 0.6181, 0.3898, 0.9213], ["Zn", 0.285, 0.6216, 0.9497], ["O", 0.5044, 0.0626, 0.9053], ["O", 0.6908, 0.0376, 0.7017], ["O", 0.8472, 0.056, 0.2191], ["O", 0.4998, 0.891, 0.1262], ["O", 0.2817, 0.9879, 0.0369], ["Zn", 0.5134, 0.5509, 0.118], ["O", 0.472, 0.988, 0.5242], ["Zn", 0.1067, 0.5156, 0.3224], ["Zn", 0.9968, 0.73, 0.9173], ["Ti", 0.3684, 0.8609, 0.0581], ["O", 0.392, 0.4433, 0.1797], ["Zn", 0.3758, 0.3507, 0.8949], ["Zn", 0.7387, 0.8822, 0.7737], ["Zn", 0.8802, 0.5906, 0.4814], ["O", 0.6617, 0.1157, 0.0798], ["Zn", 0.2469, 0.4173, 0.1051], ["Zn", 0.761, 0.5738, 0.9385], ["O", 0.5361, 0.865, 0.7461], ["O", 0.1841, 0.5905, 0.5849], ["Zn", 0.9338, 0.5347, 0.7516], ["Zn", 0.1521, 0.6622, 0.717], ["O", 0.1314, 0.2965, 0.5617], ["Zn", 0.1034, 0.4575, 0.5651], ["Zn", 0.7608, 0.0783, 0.3427], ["O", 0.6103, 0.3169, 0.2543], ["Zn", 0.4431, 0.5347, 0.6026], ["O", 0.4008, 0.2187, 0.4173], ["O", 0.4378, 0.5985, 0.9901], ["O", 0.4457, 0.6434, 0.7207], ["O", 0.7419, 0.7775, 0.6406], ["Zn", 0.5449, 0.0443, 0.1686], ["O", 0.1069, 0.4769, 0.1595], ["Zn", 0.8097, 0.9945, 0.6027], ["O", 0.2272, 0.4302, 0.3837], ["O", 0.5039, 0.2854, 0.0024], ["O", 0.2278, 0.0531, 0.5318], ["Zn", 0.7158, 0.3992, 0.1671], ["O", 0.2181, 0.2544, 0.1143], ["O", 0.7045, 0.2439, 0.882], ["O", 0.0262, 0.3388, 0.9599], ["O", 0.3988, 0.3882, 0.5884], ["O", 0.8285, 0.3133, 0.0761], ["O", 0.8628, 0.6827, 0.9864], ["Zn", 0.7878, 0.7976, 0.471], ["Zn", 0.0549, 0.2246, 0.4449], ["Zn", 0.2901, 0.6715, 0.5047], ["O", 0.3243, 0.956, 0.3114], ["O", 0.6567, 0.4899, 0.0392], ["Zn", 0.6068, 0.9967, 0.4528], ["Zn", 0.5063, 0.5752, 0.8519], ["Zn", 0.2248, 0.808, 0.2607], ["O", 0.8978, 0.2433, 0.4279], ["Ti", 0.1076, 0.1986, 0.1988], ["Ti", 0.5936, 0.168, 0.9613], ["Zn", 0.5332, 0.0101, 0.6756], ["O", 0.7066, 0.8859, 0.9264], ["Zn", 0.5568, 0.2475, 0.3852], ["O", 0.2597, 0.4477, 0.9438], ["Zn", 0.1063, 0.6365, 0.1208], ["O", 0.1517, 0.15, 0.335], ["O", 0.5013, 0.4088, 0.8118], ["O", 0.6216, 0.9932, 0.2944], ["Ti", 0.5696, 0.6421, 0.4015], ["Zn", 0.0261, 0.9976, 0.7739], ["O", 0.3134, 0.9457, 0.7673], ["O", 0.0792, 0.9038, 0.309], ["O", 0.9962, 0.6793, 0.7605], ["Zn", 0.2392, 0.925, 0.6183], ["Zn", 0.7722, 0.4003, 0.6972], ["O", 0.1065, 0.8749, 0.689], ["Zn", 0.3618, 0.0889, 0.8123], ["Zn", 0.9039, 0.3798, 0.3443], ["O", 0.7714, 0.9532, 0.4604], ["O", 0.4465, 0.1533, 0.6872], ["O", 0.2305, 0.7899, 0.4195], ["O", 0.6616, 0.6127, 0.8084], ["O", 0.8921, 0.93, 0.7178], ["O", 0.8232, 0.4518, 0.8435], ["Zn", 0.1829, 0.9923, 0.3946], ["Zn", 0.809, 0.1699, 0.1261], ["O", 0.837, 0.4815, 0.2378], ["Zn", 0.5521, 0.9041, 0.9115], ["O", 0.6711, 0.1587, 0.4495], ["Zn", 0.503, 0.3077, 0.6756], ["Zn", 0.78, 0.2461, 0.5318], ["O", 0.0596, 0.8857, 0.9205], ["Zn", 0.7626, 0.6221, 0.2445], ["Zn", 0.6072, 0.8391, 0.2447], ["Zn", 0.9729, 0.3971, 0.1141], ["O", 0.8682, 0.2586, 0.6779], ["Zn", 0.3254, 0.1442, 0.0485], ["O", 0.944, 0.7447, 0.5009], ["O", 0.294, 0.2062, 0.9001], ["Zn", 0.0643, 0.7641, 0.401], ["Ti", 0.6908, 0.6391, 0.6633], ["O", 0.058, 0.4342, 0.7356], ["Zn", 0.0314, 0.2691, 0.6973], ["Zn", 0.1245, 0.972, 0.0303], ["Zn", 0.1936, 0.8629, 0.8357], ["O", 0.7425, 0.6574, 0.4091], ["O", 0.0979, 0.6712, 0.2723], ["O", 0.9908, 0.4855, 0.4395], ["Zn", 0.8683, 0.3193, 0.9192], ["Zn", 0.7614, 0.7942, 0.0364], ["Zn", 0.1069, 0.4671, 0.8917], ["O", 0.8149, 0.5471, 0.6303], ["Zn", 0.3712, 0.1189, 0.5473], ["O", 0.4149, 0.82, 0.9235], ["O", 0.5812, 0.5844, 0.2627], ["O", 0.1131, 0.6214, 0.9658], ["O", 0.0622, 0.1465, 0.7996], ["O", 0.5339, 0.7861, 0.3855], ["Zn", 0.9777, 0.9876, 0.2384], ["O", 0.3507, 0.8006, 0.5992], ["O", 0.2693, 0.7613, 0.1166], ["O", 0.0558, 0.0783, 0.1188], ["Ti", 0.4024, 0.7882, 0.7439], ["O", 0.6603, 0.3069, 0.6369], ["O", 0.418, 0.5913, 0.4336], ["Zn", 0.2864, 0.33, 0.4947], ["Zn", 0.3535, 0.1099, 0.3093], ["Zn", 0.3608, 0.488, 0.3274], ["O", 0.7313, 0.7633, 0.1845], ["O", 0.9987, 0.2903, 0.2346], ["Zn", 0.4792, 0.3071, 0.1659], ["Zn", 0.9676, 0.7982, 0.652], ["O", 0.2614, 0.7178, 0.816], ["O", 0.5941, 0.5909, 0.5571], ["Zn", 0.3941, 0.8715, 0.4376]]}, "structure_after_r2scan": {"lattice_angstrom": [[11.746, -0.031, 0.125], [-0.031, 11.95, -0.296], [0.125, -0.296, 12.447]], "sites_fractional": [["Zn", 0.7299, 0.1914, 0.7294], ["O", 0.4221, 0.1543, 0.1789], ["Zn", 0.1349, 0.2339, 0.9045], ["Zn", 0.6203, 0.3848, 0.9224], ["Zn", 0.2875, 0.6155, 0.943], ["O", 0.5058, 0.0583, 0.904], ["O", 0.6911, 0.0397, 0.7003], ["O", 0.8446, 0.0517, 0.2199], ["O", 0.5026, 0.8858, 0.1262], ["O", 0.2922, 0.9852, 0.0416], ["Zn", 0.5128, 0.5531, 0.1156], ["O", 0.4688, 0.9821, 0.5287], ["Zn", 0.0968, 0.5187, 0.3114], ["Zn", 0.9988, 0.7276, 0.923], ["Ti", 0.3703, 0.8541, 0.0581], ["O", 0.3893, 0.4464, 0.1783], ["Zn", 0.3781, 0.3414, 0.9016], ["Zn", 0.7471, 0.8922, 0.7744], ["Zn", 0.8684, 0.5905, 0.4909], ["O", 0.6605, 0.1062, 0.0782], ["Zn", 0.2446, 0.4155, 0.1021], ["Zn", 0.7613, 0.5753, 0.9404], ["O", 0.5412, 0.8643, 0.7485], ["O", 0.1645, 0.602, 0.5728], ["Zn", 0.9245, 0.543, 0.7561], ["Zn", 0.1514, 0.6087, 0.7241], ["O", 0.1238, 0.3075, 0.5524], ["Zn", 0.1071, 0.4651, 0.5215], ["Zn", 0.7644, 0.0872, 0.3466], ["O", 0.6105, 0.318, 0.256], ["Zn", 0.456, 0.5321, 0.5892], ["O", 0.3976, 0.2184, 0.4245], ["O", 0.4407, 0.601, 0.9913], ["O", 0.4858, 0.6409, 0.7147], ["O", 0.7353, 0.7793, 0.6405], ["Zn", 0.5421, 0.0434, 0.173], ["O", 0.1037, 0.482, 0.1561], ["Zn", 0.8124, 0.9947, 0.5996], ["O", 0.2186, 0.4326, 0.3839], ["O", 0.5059, 0.28, 0.0072], ["O", 0.224, 0.0518, 0.5451], ["Zn", 0.7106, 0.4016, 0.1628], ["O", 0.2177, 0.2531, 0.1192], ["O", 0.7096, 0.2371, 0.8812], ["O", 0.0217, 0.3364, 0.9635], ["O", 0.3876, 0.393, 0.5993], ["O", 0.8219, 0.3039, 0.0756], ["O", 0.8661, 0.68, 0.9969], ["Zn", 0.788, 0.8001, 0.4761], ["Zn", 0.0446, 0.2342, 0.4382], ["Zn", 0.2905, 0.6706, 0.5067], ["O", 0.3185, 0.9614, 0.3157], ["O", 0.6574, 0.4882, 0.0389], ["Zn", 0.6039, 0.0026, 0.4522], ["Zn", 0.5117, 0.5752, 0.854], ["Zn", 0.2242, 0.8182, 0.2691], ["O", 0.885, 0.2422, 0.4161], ["Ti", 0.109, 0.193, 0.2022], ["Ti", 0.5993, 0.1609, 0.9634], ["Zn", 0.532, 0.0047, 0.675], ["O", 0.7132, 0.8847, 0.9237], ["Zn", 0.5543, 0.2494, 0.3797], ["O", 0.2588, 0.4404, 0.9477], ["Zn", 0.1194, 0.6455, 0.1258], ["O", 0.1565, 0.1569, 0.3375], ["O", 0.5023, 0.4049, 0.8201], ["O", 0.6154, 0.9995, 0.298], ["Ti", 0.5756, 0.642, 0.3944], ["Zn", 0.0411, 0.0194, 0.7376], ["O", 0.3169, 0.9323, 0.7682], ["O", 0.0708, 0.9062, 0.3308], ["O", 0.9995, 0.6842, 0.7666], ["Zn", 0.2551, 0.9165, 0.6141], ["Zn", 0.764, 0.4088, 0.6998], ["O", 0.1117, 0.883, 0.6835], ["Zn", 0.3614, 0.0792, 0.8149], ["Zn", 0.8903, 0.3771, 0.3338], ["O", 0.7716, 0.9575, 0.4595], ["O", 0.4402, 0.1505, 0.692], ["O", 0.2404, 0.793, 0.4247], ["O", 0.6716, 0.6188, 0.8155], ["O", 0.8975, 0.9388, 0.7101], ["O", 0.8215, 0.4473, 0.845], ["Zn", 0.1765, 0.0003, 0.4091], ["Zn", 0.8108, 0.1626, 0.1291], ["O", 0.8406, 0.4818, 0.2277], ["Zn", 0.554, 0.8984, 0.909], ["O", 0.6634, 0.1645, 0.4512], ["Zn", 0.4911, 0.3083, 0.6814], ["Zn", 0.7744, 0.2525, 0.5329], ["O", 0.0697, 0.8746, 0.9245], ["Zn", 0.7714, 0.6282, 0.2372], ["Zn", 0.6112, 0.8431, 0.2456], ["Zn", 0.9666, 0.3956, 0.1164], ["O", 0.8689, 0.2693, 0.6654], ["Zn", 0.3286, 0.1437, 0.0505], ["O", 0.9425, 0.7438, 0.5096], ["O", 0.2929, 0.1966, 0.9069], ["Zn", 0.0661, 0.7628, 0.4118], ["Ti", 0.6706, 0.6484, 0.6703], ["O", 0.0679, 0.455, 0.7522], ["Zn", 0.035, 0.294, 0.6913], ["Zn", 0.1318, 0.9588, 0.0336], ["Zn", 0.1855, 0.8414, 0.8189], ["O", 0.7469, 0.6615, 0.3989], ["O", 0.1014, 0.677, 0.2774], ["O", 0.977, 0.4865, 0.4249], ["Zn", 0.8626, 0.3163, 0.9222], ["Zn", 0.7622, 0.8002, 0.0357], ["Zn", 0.0988, 0.4694, 0.9082], ["O", 0.807, 0.5525, 0.6367], ["Zn", 0.3723, 0.1208, 0.5506], ["O", 0.4141, 0.8117, 0.9223], ["O", 0.5842, 0.5825, 0.257], ["O", 0.118, 0.6231, 0.9732], ["O", 0.0625, 0.1673, 0.7819], ["O", 0.5349, 0.786, 0.3795], ["Zn", 0.9755, 0.9804, 0.2472], ["O", 0.3589, 0.7851, 0.6067], ["O", 0.2614, 0.7653, 0.1234], ["O", 0.0645, 0.061, 0.1338], ["Ti", 0.4071, 0.7814, 0.7448], ["O", 0.6525, 0.3089, 0.6426], ["O", 0.4196, 0.5864, 0.4322], ["Zn", 0.2873, 0.3329, 0.4922], ["Zn", 0.3392, 0.119, 0.3088], ["Zn", 0.3556, 0.4906, 0.323], ["O", 0.7368, 0.7675, 0.1802], ["O", 0.9942, 0.2866, 0.2294], ["Zn", 0.4788, 0.3082, 0.1671], ["Zn", 0.9753, 0.7927, 0.658], ["O", 0.2675, 0.6935, 0.8034], ["O", 0.6045, 0.5901, 0.5419], ["Zn", 0.3956, 0.873, 0.4264]]}, "run_times": ["r²SCAN and HSE06 on the channel in our DFT code, 2 runs (3 to 12 atoms): 8 to 30 s each on 16 vCPUs (AMD EPYC, Intel Xeon).", "melt, quench and vibrations of the glass with PET-MAD, 6 runs (134 atoms): 3,195 to 3,720 s each on 4 vCPUs (AMD EPYC).", "r²SCAN relaxation of the glass in our DFT code, 6 runs (134 atoms): 201 to 1,244 s each on 16 vCPUs (AMD EPYC).", "levels of the glass in our DFT code, once with HSE06 and twice with dielectric-dependent PBE0, 6 runs (134 atoms): 561 to 861 s each on 16 vCPUs (AMD EPYC).", "melt and quench of the film with PET-MAD, 16 runs (159 atoms): 2,853 to 3,255 s each on 4 vCPUs (AMD EPYC).", "relaxation of the sheet on the film with PET-MAD and D3, 16 runs (195 atoms): 641 to 997 s each on 4 vCPUs (AMD EPYC).", "r²SCAN+rVV10 relaxation of the stack in our DFT code, 16 runs (195 atoms): 71 to 270 s each on 16 vCPUs (AMD EPYC, Intel Xeon)."]}